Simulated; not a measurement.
{"formula": "K3CaNi2F9", "space_group": "P-3m1", "property": "orbital make-up of the electronic states", "method": {"name": "r²SCAN+U (U = 2.4 eV on Ni), with Löwdin's projections of the states", "program": "our DFT code", "known_error": "In our tests on eleven compounds of Cr to Ni, VASP's U, which acts on other orbitals than our DFT code's, gave the d states 1 to 9 points more of the valence edge, in one made the lowest empty state another band's, and moved the d states' centre up by up to 0.4 eV and the anion's p down by up to 0.6 in the five where those were compared, while another choice of orbitals often changes a share by 10 to 60% of itself."}, "notes": ["Our DFT code projects the states on free atoms' orbitals, made orthogonal by Löwdin's method, and our own script averages over energy, so counts and shares are approximate.", "A shell's centre is the mean energy of the middle 80% of its filled states, over all its element's atoms, and its marks are the means around their 10% and 90% points. Its count includes its share of the bonds, so a formally empty shell has one too.", "What a shell has below the lowest energy that is counted, as in the 2s bands of N, O and F, is left out, so its count can be short.", "Energies are from the valence-band top, and states are counted down to −12 eV, or −17 for K 3p. A shell may have gaps between its marks, so its centre is a mean and needn't be a level. Weight in a distant band can pull a mark far out, and the centre too.", "The U lowers the filled states of the shell that it acts on and raises the empty ones, so these figures depend on its size.", "The shares of the highest filled and the lowest empty state are means over any states that are degenerate with them. Those within 0.3 eV can differ, since a flatter band nearby can outweigh that state.", "The rest of the states lies in shells that aren't named, such as most elements' outer s, or in no orbital, as between the atoms. Most metals' empty p shells aren't projected on, so their neighbours' counts and shares take in part of that weight.", "The empty d shell of Ca is projected on for the shares, and not for the counts.", "The d shell of Ca is wide enough to take in part of the neighbours' states, so its weight in the filled states can be too high.", "The remaining notes are on the crystal's structure and ground state.", "In our tests on five chlorides and bromides, the gap in r²SCAN with a U was up to 1.5 eV too narrow. We have tested no fluoride, whose gap may be several eV too narrow.", "r²SCAN+U can choose the wrong magnetic order, or give one to a crystal that really has none."], "structure": {"cell": {"a": 5.836, "c": 7.224}, "sites": [["K", "1a", 0, 0, 0], ["K", "2d", "1/3", "2/3", 0.3167], ["Ca", "1b", 0, 0, 0.5], ["Ni", "2d", "1/3", "2/3", 0.8423], ["F", "3e", 0.5, 0, 0], ["F", "6i", 0.1741, 0.8259, 0.6817]], "relaxed_in": "r²SCAN+U (U = 2.4 eV on Ni)", "starting_structure": "a calculated one from the Alexandria database"}, "values": {"filled_shells": {"K 3p": {"electrons_per_atom": 6.0, "centre_eV": -10.85, "lower_mark_eV": -10.9, "upper_mark_eV": -10.7}, "Ni 3d": {"electrons_per_atom": 8.1, "centre_eV": -1.34, "lower_mark_eV": -4.2, "upper_mark_eV": 0.0}, "F 2p": {"electrons_per_atom": 5.8, "centre_eV": -2.44, "lower_mark_eV": -3.9, "upper_mark_eV": -1.0}}, "shares_within_0.3_eV_of_the_valence_band_top_percent": {"Ni 3d": 78, "F 2p": 21, "the rest": 1}, "shares_within_0.3_eV_of_the_conduction_band_bottom_percent": {"Ni 3d": 88, "F 2p": 8, "Ca 3d": 1, "the rest": 3}, "shares_of_the_highest_filled_state_percent": {"Ni 3d": 77, "F 2p": 23}, "shares_of_the_lowest_empty_state_percent": {"Ni 3d": 88, "F 2p": 6, "Ca 3d": 1, "the rest": 5}}, "ground_state": {"method": "r²SCAN+U", "program": "our DFT code", "energy_above_hull_meV_per_atom": 18, "magnetic_order": "antiferromagnetic"}, "notes_on_the_results": {"notes": ["The highest energy at which K 3p holds most of the states is −10.65 eV, and the next band begins 5.65 eV above that."]}, "run_times": {"this_property": ["Our DFT code, r²SCAN+U single point with density of states, 2 runs (15 atoms, 100 k-points, 968-point k-mesh for the density of states, spin-polarised): 57 to 81 s each on 16 vCPUs (Intel Xeon).", "Of these, the runs added for the analysis of the shells (methods run: r²SCAN+U) used 15 vCPU-minutes.", "Of these, the runs added for the analysis of the band edges (methods run: r²SCAN+U) used 22 vCPU-minutes.", "A calculation may also rest on runs that weren't added for it."]}}